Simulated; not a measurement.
{"formula": "Rb2SrCd2S4", "space_group": "C2/m", "property": "refractive index and optical absorption", "method": {"name": "r²SCAN+rVV10 by independent particles, moved to HSE06's gap, without excitons, local fields, phonons or spin–orbit coupling", "program": "dft", "known_error": "In our tests on 54 crystals with direct gaps over 1.2 eV, it missed the refractive index measured below the gap by 3% on average, while Abbe numbers were about a quarter too high, and absorption near the edge was often only half the measured."}, "notes": ["The onsets share the error of HSE06's gap. In our tests on 150 semiconductors to which it gave 1 to 4 eV, HSE06 missed the measured gap by 0.3 eV on average, and was up to about 1 eV too narrow in ionic ones.", "The remaining notes are on the crystal's structure and ground state.", "The gap in r²SCAN+rVV10 is typically 20 to 30% too narrow, by our tests."], "structure": {"cell": {"a": 16.087, "b": 4.239, "c": 7.907, "beta": 109.7}, "sites": [["Rb", "4i", 0.1237, 0, 0.543], ["Sr", "2a", 0, 0, 0], ["Cd", "4i", 0.3294, 0, 0.0216], ["S", "4i", 0.2077, 0, 0.18], ["S", "4i", 0.4796, 0, 0.2435]], "relaxed_in": "r²SCAN+rVV10", "starting_structure": "a calculated one from the Alexandria database"}, "values": {"refractive_index_at_long_wavelengths": 2.07, "electronic_permittivity": 4.3, "refractive_index_at_589_nm": 2.17, "refractive_index_at_589_nm_by_polarisation": {"at 8° from c": 2.13, "along b": 2.17, "nearly perpendicular to the bc plane": 2.19}, "birefringence_at_long_wavelengths": 0.054, "birefringence_at_589_nm": 0.059, "abbe_number": null, "onset_of_direct_absorption_at_1_per_μm_eV": 2.89, "onset_above_band_gap_eV": 0.15, "onset_of_direct_absorption_at_10_per_μm_eV": 4.06, "direct_absorption_at_589_nm_per_μm": 0, "efficiency_of_an_ideal_solar_cell_0.5_μm_thick_by_direct_absorption_percent": 6.0}, "ground_state": {"method": "r²SCAN+rVV10", "program": "dft", "energy_above_hull_meV_per_atom": 13, "magnetic_order": "none"}, "notes_on_the_results": {"notes": ["Every transition is moved up by 0.62 eV, which makes the least direct gap 2.75 eV, as in HSE06. That is also its band gap, to within 0.02 eV.", "The transition across r²SCAN+rVV10's least direct gap, at Γ, is allowed: its Kane energy 2|p|²/m is 1.06 eV, as a mean over polarisations. Another strong transition lies only 0.14 eV higher, and isn't counted.", "Some polarisation reaches 1 per μm at 2.77 eV, and at 3.20 eV all of them do, a spread of 0.43 eV. The first polarisation lies at 9° from c and the last at 35° from a, 84° apart.", "Up to 10 eV, the mean ε₂, smoothed by 0.1 eV, has a peak of 7.1 at 6.2 eV.", "The mean index rises by 0.0853 from 656 to 486 nm, for an Abbe number of 13.7, which doesn't count, since the crystal absorbs at or near those wavelengths.", "Sunlight (AM1.5G) offers 3.6 mA/cm² above the band gap of 2.74 eV, of which a film 500 nm thick on a mirror, with no reflection at its front, absorbs 2.7. With only the radiative loss of a perfect absorber with that gap, a film's efficiency would be 6.0%."]}, "run_times": {"this_property": ["HSE06 single point with band energies (9 atoms, 36 k-points, bands at 4 k-points): 32 s on 16 vCPUs (Intel Xeon).", "r²SCAN+rVV10 single point with independent-particle optics (9 atoms, 80 k-points, 97 bands, k·p interpolation between the k-points): 54 s on 4 vCPUs (Intel Xeon).", "r²SCAN+rVV10 single point with independent-particle optics (9 atoms, 80 k-points, 1 k-point for the optics, 22 empty bands): 55 s on 4 vCPUs (Intel Xeon).", "Together these used 16 vCPU-minutes."]}}